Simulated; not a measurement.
{"film": "hydrogenated amorphous silicon carbonitride (SiCN:H) with 39% H", "guest": "Mo", "charge": "+1", "method": "Plane-wave PAW DFT in our DFT code, at Γ, in fixed periodic cells with one added atom of the guest. Many starts were proposed by a learned potential, and r²SCAN found every structure here, with a cutoff of 330 eV, coarse grids and a held total spin. Energies are single points at those structures, with a free spin and the program's search for lower electronic states, in r²SCAN, r²SCAN+rVV10 and PBEsol at 570 eV, and in HSE06 and DD-PBE0 at 510 eV. (The cutoffs are smooth, and the program's warnings quote their upper ends, 10% higher.) Another method may prefer another site, spin or path than r²SCAN's. DD-PBE0 is PBE0 with 1/ε∞ of exact exchange, here 0.3. A full shell with a wide gap was tested for a magnetic state only in r²SCAN. There is no spin–orbit coupling, and no thermal or zero-point term. A cell's highest filled and lowest empty Kohn–Sham levels are given where they lie at the guest, shifted for its images, which can put them outside the gap.", "cells": "The film is modelled by 5 periodic cells, with no surface, which were chosen from 12 for a low energy and a wide gap. Each was built from chosen groups, with no dangling bond, by Wooten, Winer and Weaire's bond switching on our own rough springs, at a chosen 1.9 g/cm³, so its chemistry is assumed, and a deposited film has more defects. The learned potential PET-MAD-S 1.6 then relaxed each, with or without a brief anneal, and kept whichever of 50 or more local disturbances lowered it, and r²SCAN+rVV10 relaxed it to zero stress. This record uses 4 of them.", "check_against_measurements": "This film and charge haven't been checked. In the method's main check, which it missed, singly charged ions' barriers in SiO₂ and As₂Se₃ were about a quarter too low. Six looser comparisons were from 56% too low to 31% too high, and four disputed or doubtful measurements were missed by factors of 2 to 9.", "known_errors": "Cells' barriers scatter by a median 21% of their mean. A missed chain leaves a barrier too high, and a missed site too low. Searched twice as hard from another seed, 11 barriers under 2.8 eV moved by a mean of 7% (37% at worst). Higher ones are usually too high: 11 moved by a mean of 12% (39% at worst), mostly downwards. The RPA, at r²SCAN's structures, differed from 113 full shells' barriers by a mean of 4%, and VASP's r²SCAN from 14 barriers by 1%. In cells four times as large, 9 barriers at charge +1 moved by a mean of 1.4%, and 3 other saddles weren't found again. Real films have rarer and deeper traps, and other defects, than a few small cells do.", "film_alone": {"atoms_in_a_cell": {"Si": 36, "N": 22, "C": 28, "H": 54}, "density_g_per_cm3": 1.89, "r²SCAN_permittivity_at_Γ_as_a_median_of_three_cells": {"static": 4.92, "optical": 3.31}, "gap_at_Γ_eV": {"r²SCAN": 4.04, "r²SCAN+rVV10": 3.95, "PBEsol": 3.52, "HSE06": 4.76, "DD-PBE0": 5.89}}, "definitions": "A cell's barrier is the highest top on the lowest chain of hops found that takes the guest from its lowest site to a site at least 10 Å away, and counts from the lowest site. The search, in r²SCAN, pulled the guest from the low sites in many directions, ran elastic bands between some of them, converged the saddles that mattered, and relaxed to both sides of each. The other methods were run only at the first site and r²SCAN's one or two highest tops, so they can miss their own highest. It's that atom's own barrier, with no field and no other defect. The charge is the whole cell's, and the barrier has no correction for its images. The film's strain energy is that of its atoms as they stand, with the guest taken away, over the untouched film. Its lasting change compares the last site with the first, each emptied and relaxed. Two of the film's atoms count as bonded up to 0.33 Å over their covalent radii's sum, unless both are Si, Ge, B or P and they share two or more N, O or C neighbours. A bond is listed as broken or made only if their distance also changes by over 0.5 Å, and a metal's contacts with metals, Si or Ge aren't listed.", "this_charge's_mean_energy_over_the_stablest_at_mid-gap_eV": {"r²SCAN": 0.86, "HSE06": 0.61}, "mean_barrier_eV": {"r²SCAN": 2.78, "r²SCAN+rVV10": 2.79, "PBEsol": 2.8, "HSE06": 2.78, "DD-PBE0": 2.81}, "methods_spread_percent_of_r²SCAN's": 1, "methods_agree_on_the_cells'_order": false, "rates": {"about": "log₁₀ of the rate a second of such a move, from each method's mean barrier, with an assumed prefactor of 10¹³ a second, no field, and the film and the charge unchanged. An error of 0.2 eV is 1.5 powers of ten at 400 °C.", "100 °C": {"r²SCAN": -24.5, "r²SCAN+rVV10": -24.7, "PBEsol": -24.8, "HSE06": -24.5, "DD-PBE0": -25.0, "r²SCAN's_slowest_and_fastest_cells": [-31.8, -16.4]}, "400 °C": {"r²SCAN": -7.8, "r²SCAN+rVV10": -7.9, "PBEsol": -8.0, "HSE06": -7.8, "DD-PBE0": -8.0, "r²SCAN's_slowest_and_fastest_cells": [-11.8, -3.3]}}, "by_cell": {"cell 1": {"search": "4 paths that a learned potential proposed, 234 pulls (79 of them drawing together atoms of the film that had lost a bond) and 22 bands met 204 sites and 29 converged saddles, in 17,807 force calls, of which the last 7,447 gained little or nothing.", "barrier_eV": {"r²SCAN": 3.08, "r²SCAN+rVV10": 3.09, "PBEsol": 3.55, "HSE06": 3.04, "DD-PBE0": 3.0}, "r²SCAN": {"lowest_site": {"film's_bonds_changed": {"broken": {"Si–C": 1}}, "neighbours_Å": "H 1.75, H 1.78, C 2.26, N 2.41, N 2.57, C 2.80", "guest's_Bader_charge_e": 0.87, "cell's_moment_μB": 1.0, "guest's_Hirshfeld_moment_μB": 0.86, "highest_filled_level": {"over_the_film's_valence_edge_eV": -0.38, "share_on_the_guest": 0.44}, "lowest_empty_level": {"over_the_film's_valence_edge_eV": 1.44, "share_on_the_guest": 0.56}, "film's_strain_energy_eV": 4.21, "atoms_within_3.6_Å_of_the_guest_xyz": "H 0.21 -0.44 1.68; H 0.49 1.71 0.09; C -2.14 -0.73 -0.04; Si -1.26 1.91 0.25; N 2.28 -0.31 -0.70; N 0.37 -0.84 -2.40; Si -1.32 -2.38 0.00; Si -0.99 0.59 2.47; H 2.32 0.42 -1.41; Si 1.59 -1.73 -1.49; C 0.57 -2.72 -0.32; H 2.28 -0.71 1.88; H 1.13 -2.95 0.59; N -1.54 2.16 1.90; H 2.60 1.79 1.63; Si -1.01 -1.88 -2.86"}, "highest_top": {"distance_from_the_lowest_site_Å": 8.2, "film's_bonds_changed_since_then": {"made": {"Si–C": 1}}, "neighbours_Å": "H 1.98, H 2.15, H 2.27, Si 2.37, N 2.40, C 2.54", "guest's_Bader_charge_e": 0.87, "cell's_moment_μB": 5.0, "guest's_Hirshfeld_moment_μB": 3.77, "highest_filled_level": {"over_the_film's_valence_edge_eV": 0.89, "share_on_the_guest": 0.57}, "lowest_empty_level": {"over_the_film's_valence_edge_eV": 1.72, "share_on_the_guest": 0.43}, "film's_strain_energy_eV": 0.54, "atoms_within_3.6_Å_of_the_guest_xyz": "H -1.24 1.32 0.80; H -0.33 -1.92 -0.91; H -2.26 0.12 0.16; Si 1.14 1.55 1.38; C -0.53 2.19 0.75; N 0.38 0.22 2.36; H -1.91 -0.22 -1.61; C 1.95 1.56 -0.44; H 1.11 -0.26 -2.29; H -1.85 -0.63 1.83; H 1.21 2.24 -0.88; H -0.24 1.58 -2.18; H 0.30 -2.65 0.66; C -0.46 -2.71 -0.13; C -2.66 0.08 -0.86; H 1.04 -0.49 2.69; Si 2.30 0.67 -2.06; C -2.41 -1.56 2.00; Si -1.02 3.29 -0.68; C -0.50 2.64 -2.35; Si -2.20 -2.79 0.59"}, "hops": [{"top_eV": 1.79, "neighbours_at_the_top_Å": "H 1.82, H 1.83, N 2.12, H 2.35, N 2.43, C 2.81", "next_site_eV": 0.82, "neighbours_there_Å": "H 1.72, H 1.94, H 2.21, N 2.25, N 2.31, H 2.38", "guest_moves_Å": 2.1, "film's_largest_move_Å": 1.0, "lesser_sites_passed": 1}, {"top_eV": 2.9, "top_is": "the highest point of a pull or a band, as no saddle converged", "neighbours_at_the_top_Å": "H 1.72, H 1.91, H 1.97, H 2.44, Si 2.53", "next_site_eV": 1.98, "neighbours_there_Å": "H 1.83, C 2.04, N 2.30, Si 2.36, C 2.44", "guest_moves_Å": 4.1, "film's_largest_move_Å": 1.5, "lesser_sites_passed": 3}, {"top_eV": 3.05, "neighbours_at_the_top_Å": "H 2.09, H 2.11, H 2.20, H 2.20, C 2.21, N 2.33, Si 2.43", "next_site_eV": 2.38, "neighbours_there_Å": "H 1.82, H 1.97, H 1.97, H 2.03, N 2.23, H 2.24, Si 2.92", "guest_moves_Å": 1.8, "film's_largest_move_Å": 1.9}, {"top_eV": 3.08, "neighbours_at_the_top_Å": "H 1.98, H 2.15, H 2.27, Si 2.37, N 2.40, C 2.54", "next_site_eV": 1.74, "neighbours_there_Å": "H 1.83, H 2.09, H 2.33, C 2.34, Si 2.52, N 2.63", "guest_moves_Å": 1.7, "film's_largest_move_Å": 0.9}, {"top_eV": 2.17, "neighbours_at_the_top_Å": "H 1.71, H 2.15, H 2.23, C 2.29, Si 2.36, H 2.41, H 2.45", "next_site_eV": 1.5, "neighbours_there_Å": "H 1.70, H 1.72, C 2.19, H 2.26, C 2.28, H 2.32, C 2.50", "guest_moves_Å": 1.6, "film's_largest_move_Å": 2.6, "lesser_sites_passed": 3}, {"top_eV": 2.47, "neighbours_at_the_top_Å": "H 1.68, H 1.85, C 2.01, H 2.18, N 2.80", "next_site_eV": 1.89, "neighbours_there_Å": "H 1.69, H 1.78, N 2.08, C 2.10, N 2.41", "guest_moves_Å": 2.5, "film's_largest_move_Å": 1.9, "lesser_sites_passed": 1}], "film's_bonds_changed_at_the_end": {"broken": {"Si–H": 1, "C–H": 1}, "made": {"Si–C": 1, "Si–H": 1}}, "lasting_change_in_the_film_eV": 0.0}}, "cell 2": {"search": "12 paths that a learned potential proposed, 239 pulls (68 of them drawing together atoms of the film that had lost a bond) and 12 bands met 171 sites and 41 converged saddles, in 14,494 force calls, of which the last 7,549 gained little or nothing.", "barrier_eV": {"r²SCAN": 3.31, "r²SCAN+rVV10": 3.31, "PBEsol": 2.94, "HSE06": 3.39, "DD-PBE0": 3.5}, "r²SCAN": {"lowest_site": {"film's_bonds_changed": {"broken": {"Si–C": 1, "C–H": 1}, "made": {"Si–N": 1}}, "neighbours_Å": "H 1.71, H 1.88, C 2.20, C 2.35, N 2.38", "guest's_Bader_charge_e": 1.32, "cell's_moment_μB": 3.0, "guest's_Hirshfeld_moment_μB": 2.43, "highest_filled_level": {"over_the_film's_valence_edge_eV": 0.58, "share_on_the_guest": 0.45}, "lowest_empty_level": {"over_the_film's_valence_edge_eV": 2.09, "share_on_the_guest": 0.58}, "film's_strain_energy_eV": 5.7, "atoms_within_3.6_Å_of_the_guest_xyz": "H 1.52 -0.62 0.49; H 0.53 1.36 1.18; C 0.84 0.90 -1.83; C -2.00 0.84 0.91; N -0.34 -1.54 -1.78; Si -0.87 1.77 1.89; H 0.75 1.99 -1.73; Si -0.63 0.13 -2.68; H -0.52 -2.05 2.03; H 2.01 -2.09 -0.44; H 1.71 -0.90 2.38; Si -2.77 1.33 -0.68; N -2.17 0.73 -2.22; Si -1.51 -2.71 -1.04; N -2.70 -1.90 -0.05; H 3.38 0.08 1.05"}, "highest_top": {"distance_from_the_lowest_site_Å": 2.7, "film's_bonds_changed_since_then": {"broken": {"Si–N": 1, "Si–H": 1}, "made": {"C–H": 1}}, "neighbours_Å": "H 1.72, N 1.95, H 2.13, Si 2.38, C 2.55, C 2.77", "guest's_Bader_charge_e": 1.16, "cell's_moment_μB": 3.0, "guest's_Hirshfeld_moment_μB": 2.2, "highest_filled_level": {"over_the_film's_valence_edge_eV": 0.37, "share_on_the_guest": 0.31}, "lowest_empty_level": {"over_the_film's_valence_edge_eV": 1.45, "share_on_the_guest": 0.38}, "film's_strain_energy_eV": 7.52, "atoms_within_3.6_Å_of_the_guest_xyz": "H 1.38 0.21 -1.00; N -1.33 1.42 0.00; H 1.45 -0.83 1.32; Si -0.88 -2.18 0.34; C -2.21 -1.21 -0.37; H 0.69 -1.45 -2.25; C 0.04 1.26 2.47; H 1.12 1.18 2.26; Si -0.65 2.45 1.22; N -1.05 -1.75 2.08; H 1.55 2.73 0.22; H 0.26 2.03 -2.42; Si -1.99 1.99 -1.50; Si -0.69 -0.38 3.12; Si 1.75 -1.73 2.54; H 0.48 -0.25 -3.50; C 0.75 3.44 0.50"}, "hops": [{"top_eV": 1.92, "neighbours_at_the_top_Å": "H 1.70, H 1.71, C 2.12, Si 2.75", "next_site_eV": 1.54, "neighbours_there_Å": "H 1.69, H 1.75, C 2.10, N 2.57", "guest_moves_Å": 2.1, "film's_largest_move_Å": 2.3}, {"top_eV": 2.76, "neighbours_at_the_top_Å": "H 1.72, H 1.73, Si 2.48, N 2.49", "next_site_eV": 2.0, "neighbours_there_Å": "H 1.71, H 2.09, H 2.20, N 2.28, Si 2.36, H 2.43", "guest_moves_Å": 0.4, "film's_largest_move_Å": 2.4}, {"top_eV": 3.31, "neighbours_at_the_top_Å": "H 1.72, N 1.95, H 2.13, Si 2.38, C 2.55, C 2.77", "next_site_eV": 1.99, "neighbours_there_Å": "H 1.77, N 1.99, N 2.02, C 2.09, H 2.30, C 2.76", "guest_moves_Å": 2.1, "film's_largest_move_Å": 2.3}, {"top_eV": 2.9, "neighbours_at_the_top_Å": "N 1.92, N 2.03, C 2.07, H 2.15, C 2.50", "next_site_eV": 0.52, "neighbours_there_Å": "C 2.18, C 2.33, Si 2.33, N 2.44", "guest_moves_Å": 2.8, "film's_largest_move_Å": 2.1, "lesser_sites_passed": 1}, {"top_eV": 1.65, "neighbours_at_the_top_Å": "C 2.13, N 2.35, Si 2.47, N 2.81", "next_site_eV": 1.12, "neighbours_there_Å": "C 2.17, N 2.30, Si 2.46, N 2.64", "guest_moves_Å": 0.8, "film's_largest_move_Å": 1.0}, {"top_eV": 1.78, "neighbours_at_the_top_Å": "N 2.18, N 2.60", "next_site_eV": 0.97, "neighbours_there_Å": "H 1.75, N 2.29, C 2.36, Si 2.42, N 2.62", "guest_moves_Å": 5.4, "film's_largest_move_Å": 1.2, "lesser_sites_passed": 2}], "film's_bonds_changed_at_the_end": {"broken": {"Si–H": 1, "Si–N": 1}, "made": {"Si–C": 1, "C–H": 1}}, "lasting_change_in_the_film_eV": -0.13}}, "cell 3": {"search": "9 paths that a learned potential proposed, 246 pulls (73 of them drawing together atoms of the film that had lost a bond) and 19 bands met 186 sites and 39 converged saddles, in 15,595 force calls, of which the last 3,860 gained little or nothing.", "barrier_eV": {"r²SCAN": 2.18, "r²SCAN+rVV10": 2.18, "PBEsol": 2.26, "HSE06": 2.11, "DD-PBE0": 2.09}, "r²SCAN": {"lowest_site": {"film's_bonds_changed": {"broken": {"Si–H": 3}, "made": {"Si–N": 1}}, "neighbours_Å": "H 1.66, H 1.67, H 1.69, H 2.00, N 2.55", "guest's_Bader_charge_e": 0.9, "cell's_moment_μB": 1.0, "guest's_Hirshfeld_moment_μB": 0.86, "lowest_empty_level": {"over_the_film's_valence_edge_eV": 1.64, "share_on_the_guest": 0.51}, "film's_strain_energy_eV": 7.27, "atoms_within_3.6_Å_of_the_guest_xyz": "H 0.31 -0.09 1.63; H 1.50 0.69 0.25; H 1.18 -1.13 0.44; H -1.43 1.31 -0.47; C -1.72 0.93 -1.49; H -0.56 -2.44 0.35; N 0.47 -0.75 -2.40; Si -1.82 0.49 1.74; Si 0.40 2.06 1.51; H 1.64 2.06 -0.80; H -2.45 0.13 -1.40; H -2.07 -1.91 -0.47; C -1.18 -2.55 -0.54; Si -0.59 0.61 -2.94; Si -0.39 -2.27 -2.22; H -2.26 1.83 -1.79; H 2.10 0.62 2.62; H 1.64 -1.92 2.32; H 3.28 -1.11 -0.55; C -1.25 2.15 2.48"}, "highest_top": {"distance_from_the_lowest_site_Å": 1.5, "film's_bonds_changed_since_then": {"made": {"Si–H": 2}}, "neighbours_Å": "H 1.67, H 1.68, H 2.06, H 2.11, H 2.15, Si 2.31, C 2.58", "guest's_Bader_charge_e": 0.69, "cell's_moment_μB": 1.0, "guest's_Hirshfeld_moment_μB": 0.82, "highest_filled_level": {"over_the_film's_valence_edge_eV": 0.85, "share_on_the_guest": 0.57}, "lowest_empty_level": {"over_the_film's_valence_edge_eV": 2.09, "share_on_the_guest": 0.49}, "film's_strain_energy_eV": 5.02, "atoms_within_3.6_Å_of_the_guest_xyz": "H 1.19 0.80 0.84; H 0.87 -1.13 0.90; H 0.46 -1.86 -0.77; H 0.02 1.56 -1.42; H -1.18 -1.14 -1.38; Si -1.40 1.61 0.89; C -0.29 -1.78 -1.58; C -0.79 0.42 2.42; H 1.28 2.27 -0.56; H -1.44 0.74 -2.18; Si 0.38 -1.08 2.50; C -0.72 1.56 -2.24; H 2.76 -0.82 1.80; Si 1.23 3.11 0.66; C -0.47 3.11 1.53; H -1.26 2.50 -2.12; H 3.28 -0.10 -1.26; C -0.49 -2.77 2.20"}, "hops": [{"top_eV": 2.18, "neighbours_at_the_top_Å": "H 1.67, H 1.68, H 2.06, H 2.11, H 2.15, Si 2.31, C 2.58", "next_site_eV": 0.46, "neighbours_there_Å": "H 1.68, H 1.69, H 1.98, Si 2.28, C 2.33, Si 2.40, H 2.42, C 2.44, N 2.52", "guest_moves_Å": 2.6, "film's_largest_move_Å": 1.5}, {"top_eV": 1.74, "neighbours_at_the_top_Å": "H 1.87, H 1.99, Si 2.33, N 2.38, N 2.39, C 2.40, H 2.41, C 2.45, Si 2.63", "next_site_eV": 1.5, "neighbours_there_Å": "H 1.85, H 2.03, C 2.25, Si 2.34, N 2.41, N 2.51, C 2.52, Si 2.75", "guest_moves_Å": 1.6, "film's_largest_move_Å": 2.2, "lesser_sites_passed": 2}, {"top_eV": 2.01, "neighbours_at_the_top_Å": "H 2.09, N 2.17, C 2.26, N 2.29, Si 2.47", "next_site_eV": 0.94, "neighbours_there_Å": "H 1.69, N 2.19, N 2.23, Si 2.41, H 2.44, Si 3.07", "guest_moves_Å": 2.7, "film's_largest_move_Å": 1.9, "lesser_sites_passed": 2}, {"top_eV": 1.73, "neighbours_at_the_top_Å": "H 1.70, H 2.24, N 2.29, Si 2.46", "next_site_eV": 1.99, "neighbours_there_Å": "H 1.66, H 1.74, H 2.01, N 2.35, Si 2.42", "guest_moves_Å": 3.8, "film's_largest_move_Å": 2.5, "lesser_sites_passed": 2}, {"top_eV": 2.0, "neighbours_at_the_top_Å": "H 1.71, H 1.77, H 2.22, N 2.33", "next_site_eV": 1.64, "neighbours_there_Å": "H 1.69, H 1.79, N 2.24, N 2.32", "guest_moves_Å": 1.1, "film's_largest_move_Å": 1.4, "lesser_sites_passed": 1}, {"top_eV": 2.1, "neighbours_at_the_top_Å": "H 1.68, H 2.04, N 2.21, N 2.35, N 2.42, Si 2.43", "next_site_eV": 1.4, "neighbours_there_Å": "H 1.76, N 2.02, N 2.18, Si 2.26, N 2.39", "guest_moves_Å": 2.0, "film's_largest_move_Å": 1.3, "lesser_sites_passed": 1}], "film's_bonds_changed_at_the_end": {"broken": {"Si–N": 2}, "made": {"Si–H": 3}}, "lasting_change_in_the_film_eV": -1.69}}, "cell 4": {"search": "7 paths that a learned potential proposed, 131 pulls (19 of them drawing together atoms of the film that had lost a bond) and 9 bands met 118 sites and 27 converged saddles, in 9,575 force calls, of which the last 3,887 gained little or nothing.", "barrier_eV": {"r²SCAN": 2.55, "r²SCAN+rVV10": 2.57, "PBEsol": 2.48, "HSE06": 2.59, "DD-PBE0": 2.64}, "r²SCAN": {"lowest_site": {"film's_bonds_changed": "none", "neighbours_Å": "H 1.78, H 1.81, H 2.03, N 2.31, N 2.36, N 2.42", "guest's_Bader_charge_e": 0.91, "cell's_moment_μB": 1.0, "guest's_Hirshfeld_moment_μB": 0.78, "highest_filled_level": {"over_the_film's_valence_edge_eV": 0.27, "share_on_the_guest": 0.51}, "lowest_empty_level": {"over_the_film's_valence_edge_eV": 1.98, "share_on_the_guest": 0.53}, "film's_strain_energy_eV": 2.16, "atoms_within_3.6_Å_of_the_guest_xyz": "H -1.10 1.22 -0.67; H 0.85 1.52 0.50; H 0.71 1.00 -1.62; N -1.75 -1.30 -0.75; N -0.68 -1.47 1.71; N 1.52 -1.86 -0.27; Si -2.42 0.27 0.08; Si 1.14 1.02 2.08; C 1.64 0.48 -2.00; H 2.36 -1.63 0.25; Si 1.80 -1.38 -1.93; H 2.78 -0.42 1.08; Si -1.58 -2.52 0.53; C 2.25 -0.48 2.03; H 2.49 1.02 -1.59; Si 0.99 -1.89 2.34; Si -1.34 -1.65 -2.47; Si -1.52 -0.33 2.93; H 1.56 0.73 -3.07; C -0.04 0.72 3.46; C -2.91 0.58 1.96"}, "highest_top": {"distance_from_the_lowest_site_Å": 1.3, "film's_bonds_changed_since_then": "none", "neighbours_Å": "H 1.82, H 1.86, N 2.25, Si 2.45, N 2.49, C 2.51, C 2.52, Si 2.75", "guest's_Bader_charge_e": 0.62, "cell's_moment_μB": 1.0, "guest's_Hirshfeld_moment_μB": 0.75, "highest_filled_level": {"over_the_film's_valence_edge_eV": 0.67, "share_on_the_guest": 0.57}, "lowest_empty_level": {"over_the_film's_valence_edge_eV": 2.13, "share_on_the_guest": 0.49}, "film's_strain_energy_eV": 2.21, "atoms_within_3.6_Å_of_the_guest_xyz": "H -0.82 0.90 -1.35; H 1.38 1.23 -0.23; N -0.02 -2.05 0.95; Si -2.12 -0.28 -0.98; Si 2.00 0.68 1.22; Si -0.94 -0.88 2.08; N -1.04 -1.62 -1.58; C -2.32 -0.05 0.94; C 0.61 0.31 2.42; Si -1.73 1.99 0.79; Si -0.82 -2.94 -0.37; H 1.77 0.44 -2.63; Si 1.73 -2.33 1.41; C 2.97 -0.88 1.09; H -1.91 2.64 -0.53; N -0.49 2.79 1.74; H 3.41 -0.84 0.10"}, "hops": [{"top_eV": 2.55, "top_is": "the highest point of a pull or a band, as no saddle converged", "neighbours_at_the_top_Å": "H 1.82, H 1.86, N 2.25, Si 2.45, N 2.49, C 2.51, C 2.52, Si 2.75", "next_site_eV": 0.92, "neighbours_there_Å": "H 1.75, H 1.85, H 2.02, H 2.15, N 2.27, C 2.28", "guest_moves_Å": 2.3, "film's_largest_move_Å": 2.0, "lesser_sites_passed": 4}, {"top_eV": 1.93, "neighbours_at_the_top_Å": "H 1.74, H 2.10, N 2.33, H 2.44, N 2.67", "next_site_eV": 0.88, "neighbours_there_Å": "H 1.68, H 1.87, N 2.27, H 2.29, N 2.30, Si 2.43, Si 2.62", "guest_moves_Å": 2.8, "film's_largest_move_Å": 2.2, "lesser_sites_passed": 2}, {"top_eV": 2.15, "neighbours_at_the_top_Å": "H 1.71, H 1.80, H 1.89, N 2.25, H 2.29", "next_site_eV": 1.19, "neighbours_there_Å": "H 1.64, H 1.81, H 1.84, N 2.18, N 2.22, H 2.29", "guest_moves_Å": 0.2, "film's_largest_move_Å": 3.7}, {"top_eV": 2.28, "neighbours_at_the_top_Å": "H 1.65, H 1.69, N 2.04, H 2.24, N 2.82", "next_site_eV": 0.71, "neighbours_there_Å": "H 1.70, N 1.97, H 2.13, N 2.23, H 2.30, H 2.31", "guest_moves_Å": 2.6, "film's_largest_move_Å": 4.2, "lesser_sites_passed": 2}, {"top_eV": 2.04, "neighbours_at_the_top_Å": "H 1.68, N 1.95, H 2.00, H 2.31", "next_site_eV": 0.6, "neighbours_there_Å": "H 1.68, N 2.03, N 2.09, N 2.52", "guest_moves_Å": 3.4, "film's_largest_move_Å": 1.9, "lesser_sites_passed": 2}, {"top_eV": 2.15, "neighbours_at_the_top_Å": "H 1.81, N 2.10, N 2.39", "next_site_eV": 1.9, "neighbours_there_Å": "H 1.71, H 1.86, N 2.07, Si 2.42, N 2.57", "guest_moves_Å": 2.9, "film's_largest_move_Å": 2.4, "lesser_sites_passed": 4}], "film's_bonds_changed_at_the_end": {"broken": {"Si–H": 1}}, "lasting_change_in_the_film_eV": 0.07}}}, "doubts": ["Some of these results are doubtful; see the notes after them."], "notes_on_the_results": {"doubts": ["At the highest top in cell 1, the state in PBEsol has a moment of about 3 μB, but the structure was found with 1.", "At the highest top in cell 1, the state in r²SCAN, r²SCAN+rVV10, HSE06 and DD-PBE0 has a moment of about 5 μB, but the structure was found with 1.", "At the highest top in cell 1, the program questions the state or energy in PBEsol, HSE06 and DD-PBE0 (changed_orbitals).", "The highest top in cell 4 is the highest point of a pull or a band, as no saddle converged, so it's rough."]}, "run_times": ["further relaxations at one charge, in r²SCAN at the searches' cutoff, in our DFT code, 4 runs (141 atoms): 185 to 261 s each on one H200.", "a stretch of the search for hops, in r²SCAN at the searches' cutoff, in our DFT code, 8 runs (141 atoms): 555 to 3,823 s each on one H200.", "searches for saddles and their ends with a learned potential, and not DFT, 8 runs (141 atoms): 304 to 902 s each on one shared H100.", "saddles from proposed paths, in r²SCAN at the searches' cutoff, in our DFT code, 4 runs (141 atoms): 361 to 653 s each on one H200.", "single points in r²SCAN, with the search for lower states, in our DFT code, 15 runs (140 to 141 atoms): 78 to 1,710 s each on 8 vCPUs (AMD EPYC, Intel Xeon).", "single points in r²SCAN, then r²SCAN+rVV10, then PBEsol, with the search for lower states, in our DFT code, 10 runs (141 atoms): 162 to 892 s each on 8 vCPUs (AMD EPYC, Intel Xeon).", "single points in HSE06, then DD-PBE0, with the search for lower states, in our DFT code, 10 runs (141 atoms): 24 to 48 s each on one H200.", "relaxations of the film with the guest taken out, in r²SCAN at the searches' cutoff, in our DFT code, 4 runs (140 atoms): 293 to 366 s each on 4 vCPUs (AMD EPYC).", "bands that could complete a lower chain, in r²SCAN at the searches' cutoff, in our DFT code (141 atoms): 98 s on one H100."]}